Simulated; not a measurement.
{"formula": "RbHgAlF6", "space_group": "P312", "property": "spin–orbit splittings at the band edges", "method": {"name": "r²SCAN with spin–orbit coupling", "program": "dft", "known_error": "In our tests on 11 semiconductors with no atom heavier than tellurium, r²SCAN's split-off energies were typically 5% under the measured ones (in Carrier and Wei, arXiv:cond-mat/0403409), while its gaps are usually too narrow, and its spin splittings have had only one test against measurement (Sakano et al., arXiv:1205.3005)."}, "notes": ["The bands, and so the gap, were made self-consistent with spin–orbit coupling, with no atom moved.", "Coordinates of k are in the reciprocal axes of the conventional cell.", "The remaining notes are on the crystal's structure and ground state.", "The gap of a halide in r²SCAN is typically 25 to 35% too narrow, by our tests.", "With spin–orbit coupling a gap in r²SCAN is usually too narrow, so it needn't be nearer the real one than the gap without."], "structure": {"cell": {"a": 5.632, "c": 5.752}, "sites": [["Rb", "1a", 0, 0, 0], ["Hg", "1d", "1/3", "2/3", 0.5], ["Al", "1f", "2/3", "1/3", 0.5], ["F", "6l", 0.4086, 0.0633, 0.6815]], "relaxed_in": "r²SCAN", "starting_structure": "a calculated one from the Alexandria database"}, "values": {"r²SCAN_gap_without_the_coupling_eV": 3.86, "r²SCAN_gap_with_the_coupling_eV": 3.7, "valence_top_at": "near k = (0, 0, 0.25)", "conduction_bottom_at": "Γ", "valence_spin_splitting_meV": 16, "conduction_spin_splitting_meV": 0, "conduction_spin_splitting_coefficient_α_eV_Å": "under 0.05"}, "ground_state": {"method": "r²SCAN", "program": "dft", "energy_above_hull_meV_per_atom": 38, "magnetic_order": "none"}, "notes_on_the_results": {"notes": ["Without the coupling, neither edge is a threefold level that lies clear of the other bands, so no split-off energy is given.", "Spins at the valence edge: the band's two branches lie 16 meV apart, with their spins along [0 0 1]. The edge is a valley away from the k-points at which time reversal makes them meet, so it has no linear coefficient.", "Spins at the conduction edge: the band's two branches lie within 1 meV of each other. Near Γ they have no splitting that is linear in k, or one with a coefficient under 0.05 eV Å."]}, "run_times": {"this_property": ["r²SCAN+SOC single point with band energies (9 atoms, 4×4×4 k-mesh, with a search for the band edges over many further k-points): 8 s on 16 vCPUs (Intel Xeon)."]}}